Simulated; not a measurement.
{"formula": "HfPd5Sb", "space_group": "P4/mmm", "property": "Bader charges", "method": {"name": "r²SCAN, with Bader's analysis of the density", "program": "our DFT code", "known_error": "In our tests on over 100 crystals, our DFT code's and VASP's mean charges of an element differed by 0.01 e in the median, and by about 0.3 e at most, in perchlorates, where our DFT code's match a calculation with all the electrons."}, "notes": ["Sites are numbered by element in the order of the structure's list, and are given only where an element's atoms differ by 0.05 e or more.", "A Bader charge is not an oxidation state: in a salt it's usually smaller, and in an alloy it also counts how the atoms share the space.", "Our own script averages the atoms' charges, and gives any maximum of the density on a bond between two like atoms of a non-metal or metalloid to those atoms.", "Electrons between the atoms, as in an electride, count as an atom's unless the density has a maximum there.", "The values leave out spin–orbit coupling."], "structure": {"cell": {"a": 4.019, "c": 7.523}, "sites": [["Hf", "1a", 0, 0, 0], ["Pd", "1c", 0.5, 0.5, 0], ["Pd", "4i", 0, 0.5, 0.2599], ["Sb", "1d", 0.5, 0.5, 0.5]], "relaxed_in": "r²SCAN", "starting_structure": "a calculated one from the Alexandria database"}, "values": {"mean_charges_e": {"Hf": 1.87, "Pd": -0.46, "Sb": 0.43}, "charges_of_unlike_sites_e": {"Pd1": -0.55, "Pd2": -0.44}, "mean_basin_volumes_Å3": {"Hf": 12.4, "Pd": 17.8, "Sb": 20.4}}, "ground_state": {"method": "r²SCAN", "program": "our DFT code", "energy_above_hull_meV_per_atom": 26, "magnetic_order": "none"}, "run_times": {"this_property": ["Our DFT code, r²SCAN single point with Bader charges (7 atoms, 720 k-points): 19 s on 4 vCPUs (AMD EPYC)."]}}